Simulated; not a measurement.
{"formula": "SrCa2Sc6O12", "space_group": "P-3", "property": "infrared spectrum", "method": {"name": "r²SCAN, from the harmonic vibrations at Γ and the Born charges", "program": "dft", "known_error": "In our tests of r²SCAN on 200 measured infrared and Raman lines of 41 crystals, half of the frequencies were within 1.6% and nine in ten within 7%, soft ones worst, but no intensity was compared with a measurement."}, "notes": ["By symmetry, the optical modes are 10Ag + 10Eg, seen in Raman spectra alone; and 10Au + 10Eu, seen in infrared spectra alone.", "Only a few kinds of bond are examined in naming a mode's motion, so it may also stretch others.", "The lines are at their harmonic, transverse frequencies, and a negative one is imaginary. Stability away from Γ wasn't calculated. Intensities are areas, averaged over directions and for a mole of the formula as it's written. A relative one has the largest as 100, and is null where symmetry forbids the line. Brackets give the direction of the field that is absorbed. Only the main shares of the kinetic energy are given.", "The remaining notes are on the crystal's structure and ground state.", "The gap in r²SCAN is typically 20 to 30% too narrow, by our tests."], "caution": "Some of these results are doubtful; see the notes after them.", "values": {"infrared_active_lines": 20, "strongest_line_cm-1": null, "as_calculated_for_the_unstable_structure": {"strongest_line_cm-1": 315, "its_intensity_km_per_mol": 6973, "total_intensity_km_per_mol": 21118, "highest_polar_longitudinal_frequency_cm-1": 676, "lines": [{"frequency_cm-1": -61, "symmetry": "Au (∥ c)", "relative_intensity": 1, "raman_active": false, "kinetic_energy": "Sr 79%"}, {"frequency_cm-1": 105, "symmetry": "Eu (⊥ c)", "relative_intensity": 0, "raman_active": false, "kinetic_energy": "Sr 59%, Sc 21%"}, {"frequency_cm-1": 140, "symmetry": "Eu (⊥ c)", "relative_intensity": 15, "raman_active": false, "kinetic_energy": "Sc 41%, O 38%"}, {"frequency_cm-1": 146, "symmetry": "Eu (⊥ c)", "relative_intensity": 9, "raman_active": false, "kinetic_energy": "Sc 58%, O 28%"}, {"frequency_cm-1": 149, "symmetry": "Eg", "relative_intensity": null, "raman_active": true, "kinetic_energy": "Sc 82%, O 17%"}, {"frequency_cm-1": 152, "symmetry": "Au (∥ c)", "relative_intensity": 0, "raman_active": false, "kinetic_energy": "Sc 52%, O 45%"}, {"frequency_cm-1": 159, "symmetry": "Ag", "relative_intensity": null, "raman_active": true, "kinetic_energy": "Ca 55%, Sc 39%"}, {"frequency_cm-1": 175, "symmetry": "Au (∥ c)", "relative_intensity": 2, "raman_active": false, "kinetic_energy": "Ca 70%, Sc 23%"}, {"frequency_cm-1": 177, "symmetry": "Eg", "relative_intensity": null, "raman_active": true, "kinetic_energy": "Ca 50%, Sc 33%, O 17%"}, {"frequency_cm-1": 180, "symmetry": "Ag", "relative_intensity": null, "raman_active": true, "kinetic_energy": "Sc 87%"}, {"frequency_cm-1": 191, "symmetry": "Ag", "relative_intensity": null, "raman_active": true, "kinetic_energy": "Sc 55%, Ca 38%"}, {"frequency_cm-1": 193, "symmetry": "Eg", "relative_intensity": null, "raman_active": true, "kinetic_energy": "O 69%, Sc 17%"}, {"frequency_cm-1": 206, "symmetry": "Au (∥ c)", "relative_intensity": 0, "raman_active": false, "kinetic_energy": "O 69%, Sc 27%"}, {"frequency_cm-1": 277, "symmetry": "Ag", "relative_intensity": null, "raman_active": true, "kinetic_energy": "O 54%, Sc 46%"}, {"frequency_cm-1": 300, "symmetry": "Au (∥ c)", "relative_intensity": 2, "raman_active": false, "kinetic_energy": "Sc 72%, O 28%"}, {"frequency_cm-1": 311, "symmetry": "Eg", "relative_intensity": null, "raman_active": true, "kinetic_energy": "Sc 65%, O 19%, Ca 16%"}, {"frequency_cm-1": 312, "symmetry": "Eu (⊥ c)", "relative_intensity": 14, "raman_active": false, "kinetic_energy": "Ca 45%, O 35%, Sc 19%"}, {"frequency_cm-1": 315, "symmetry": "Au (∥ c)", "relative_intensity": 100, "raman_active": false, "kinetic_energy": "O 65%, Sc 21%", "motion": "stretches Sc–O"}, {"frequency_cm-1": 316, "symmetry": "Eu (⊥ c)", "relative_intensity": 0, "raman_active": false, "kinetic_energy": "O 79%", "motion": "stretches Sc–O"}, {"frequency_cm-1": 351, "symmetry": "Eg", "relative_intensity": null, "raman_active": true, "kinetic_energy": "O 87%", "motion": "stretches Sc–O"}, {"frequency_cm-1": 355, "symmetry": "Eu (⊥ c)", "relative_intensity": 94, "raman_active": false, "kinetic_energy": "Sc 49%, O 45%", "motion": "stretches Sc–O"}, {"frequency_cm-1": 357, "symmetry": "Au (∥ c)", "relative_intensity": 0, "raman_active": false, "kinetic_energy": "O 77%, Sc 23%", "motion": "stretches Sc–O"}, {"frequency_cm-1": 371, "symmetry": "Eg", "relative_intensity": null, "raman_active": true, "kinetic_energy": "O 60%, Sc 35%"}, {"frequency_cm-1": 376, "symmetry": "Ag", "relative_intensity": null, "raman_active": true, "kinetic_energy": "O 92%", "motion": "stretches Sc–O"}, {"frequency_cm-1": 382, "symmetry": "Eu (⊥ c)", "relative_intensity": 40, "raman_active": false, "kinetic_energy": "O 70%, Sc 27%"}, {"frequency_cm-1": 391, "symmetry": "Ag", "relative_intensity": null, "raman_active": true, "kinetic_energy": "O 93%", "motion": "stretches Sc–O"}, {"frequency_cm-1": 392, "symmetry": "Au (∥ c)", "relative_intensity": 5, "raman_active": false, "kinetic_energy": "O 94%", "motion": "stretches Sc–O"}, {"frequency_cm-1": 400, "symmetry": "Eu (⊥ c)", "relative_intensity": 0, "raman_active": false, "kinetic_energy": "O 94%", "motion": "stretches Sc–O"}, {"frequency_cm-1": 402, "symmetry": "Eg", "relative_intensity": null, "raman_active": true, "kinetic_energy": "O 61%, Sc 31%"}, {"frequency_cm-1": 412, "symmetry": "Ag", "relative_intensity": null, "raman_active": true, "kinetic_energy": "O 93%", "motion": "stretches Sc–O"}, {"frequency_cm-1": 417, "symmetry": "Eg", "relative_intensity": null, "raman_active": true, "kinetic_energy": "O 87%", "motion": "stretches Sc–O"}, {"frequency_cm-1": 429, "symmetry": "Ag", "relative_intensity": null, "raman_active": true, "kinetic_energy": "O 86%", "motion": "stretches Sc–O"}, {"frequency_cm-1": 464, "symmetry": "Eu (⊥ c)", "relative_intensity": 16, "raman_active": false, "kinetic_energy": "O 92%", "motion": "stretches Sc–O"}, {"frequency_cm-1": 496, "symmetry": "Eg", "relative_intensity": null, "raman_active": true, "kinetic_energy": "O 96%"}, {"frequency_cm-1": 537, "symmetry": "Ag", "relative_intensity": null, "raman_active": true, "kinetic_energy": "O 77%, Sc 23%"}, {"frequency_cm-1": 576, "symmetry": "Ag", "relative_intensity": null, "raman_active": true, "kinetic_energy": "O 80%, Sc 20%", "motion": "stretches Sc–O"}, {"frequency_cm-1": 592, "symmetry": "Au (∥ c)", "relative_intensity": 0, "raman_active": false, "kinetic_energy": "O 73%, Sc 27%", "motion": "stretches Sc–O"}, {"frequency_cm-1": 623, "symmetry": "Eu (⊥ c)", "relative_intensity": 0, "raman_active": false, "kinetic_energy": "O 82%, Sc 16%", "motion": "stretches Sc–O"}, {"frequency_cm-1": 629, "symmetry": "Au (∥ c)", "relative_intensity": 0, "raman_active": false, "kinetic_energy": "O 100%", "motion": "stretches Sc–O"}, {"frequency_cm-1": 663, "symmetry": "Eg", "relative_intensity": null, "raman_active": true, "kinetic_energy": "O 87%", "motion": "stretches Sc–O"}]}}, "structure": {"cell": {"a": 9.632, "c": 3.164}, "sites": [["Sr", "1a", 0, 0, 0], ["Ca", "2d", "1/3", "2/3", 0.2483], ["Sc", "6g", 0.002, 0.3501, 0.2552], ["O", "6g", 0.1078, 0.8099, 0.2467], ["O", "6g", 0.1275, 0.525, 0.7498]], "relaxed_in": "r²SCAN", "starting_structure": "a calculated one from the Materials Project"}, "ground_state": {"method": "r²SCAN", "program": "dft", "energy_above_hull_meV_per_atom": 30, "magnetic_order": "none"}, "notes_on_the_results": {"notes": ["The second strongest line, at 355 cm⁻¹, is 94% as strong as the strongest, so a small error could make them change places. No line or strength counts as a value, since the structure is unstable.", "The Born charges, as means over directions and each element's atoms, are 2.74 for Sr, 2.46 for Ca, 3.78 for Sc and −2.53 for O. A line's dipole needn't follow from the mean Born charges, since their principal values run from 2.05 to 3.08 for Sr and from −3.22 to −1.88 for O.", "An imaginary frequency means that in r²SCAN the crystal would distort along that vibration. Moving the atoms along the vibration at 61i cm⁻¹ would lower the space group to P3."]}, "run_times": {"this_property": ["r²SCAN DFPT Γ-point phonons, permittivity and Born charges with their ground state (21 atoms, 45 k-points, further k-points of its own for the field's response): 52 s on 16 vCPUs (AMD EPYC)."]}}